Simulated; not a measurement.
{"material": "amorphous SiO₂/largely crystalline HfO₂ with an oxide layer of 75% Sn and 25% Ge", "family": "dipole layers between amorphous silica and largely crystalline hafnia", "design": {"dopant": "Sn", "codopant": "Ge", "share": 25}, "added_cations_1e14_per_cm2": {"Ge": 1.81, "Sn": 5.44}, "method": "Learned potentials made this structure. NEP89 quenched the two films, and PET-MAD relaxed them, and then, with every mass set to 25 u, melted the middle of the stack at 5000 K, held it at 3200 K for 4.5 ps, cooled it to 1400 K in 9 ps and then to 100 K, and relaxed it. r²SCAN at 500 eV (PAW, Γ point, dipole correction) then relaxed it for up to 12 steps, towards 0.12 eV/Å. Atoms tagged 0 stayed where the potentials put them, and those tagged 2 moved as one body. The undoped stacks' and crystalline oxides' values were calculated beforehand in the DFT code, with the same PAW files. A threshold shift is the vacuum step of a blank, which is the same stack with a layer of HfO₂, less this stack's.", "check_against_measurements": "This method missed its check: for six elements, differences between mean shifts were 0.32 V off, where 0.25 was allowed and predicting no change gives 0.44. That supports a large change's direction, and not its size. The other quantities are unchecked. No measured shift was compared for Ge. No measured shift was compared for Sn.", "limits": "There is no silicon channel, gate metal or fixed charge, and the layer was put at the interface by hand. The potentials have no explicit long-range electrostatics. PET-MAD's energies favour large dipoles more than r²SCAN's do, so it probably exaggerates differences between layers. The slab's free faces can set its gap. The melt's height is fixed by an assumed volume for each oxide, which the added thickness mostly repeats.", "note": "This is one small glass. Its step scatters from glass to glass by 0.6 to 1.2 V, depending on the layer, so only the mean of many is a prediction. A state's shares are as the DFT code divides it among the atoms, and another division would give other shares.", "zero_of_the_shifts": "The blank only adds HfO₂ to HfO₂, which should shift nothing, yet its vacuum step lies 0.26 ± 0.05 V from that of the stack with no layer, for an unknown cause. So the zero of these shifts is unsure by about that much, and those from the blank were mostly more negative than the measured ones.", "threshold_shift_of_all_cells_V": {"mean": 0.03, "standard_error": 0.074, "cells": 123, "mean_from_the_stack_with_no_layer": 0.295}, "r2SCAN": {"vacuum_step_hafnia_less_silica_eV": -1.711, "slab_gap_eV": 2.692, "highest_filled_state_shares": {"O": 0.95, "Si": 0.0, "Hf": 0.05, "Sn": 0.0, "Ge": 0.0}, "lowest_empty_state_shares": {"O": 0.59, "Si": 0.02, "Hf": 0.05, "Sn": 0.28, "Ge": 0.07}, "threshold_shift_V": 0.329, "largest_force_left_eV_per_angstrom": 0.117, "dopants": {"Ge": {"effective_coordination_number": 4.31, "oxygen_bond_angstrom": 1.8, "share_of_its_oxygens_on_Si": 0.33, "share_of_its_oxygens_on_Hf": 0.44}, "Sn": {"effective_coordination_number": 4.4, "oxygen_bond_angstrom": 1.996, "share_of_its_oxygens_on_Si": 0.36, "share_of_its_oxygens_on_Hf": 0.36}}, "Si_O_Si_bridges": 42, "oxygens_on_one_Si": 12, "O_O_bonds": 0}, "structure_from_the_learned_potentials": {"cell_angstrom": [10.5, 10.5, 29.0], "elements": "O O O O O O O O Si O Si O O O Si O Si O O Si O Si O O Si Si Si O O O Si O O O Si O Si O O O Si O O O O O O O O Si Si Si Si O Si O O O O Si O O Si O Si O Si O O O Si Si Hf O O Hf Hf O O O O Hf O O O O O Hf O Hf O O O O Hf O O Hf O Hf O Hf O O O O O O Hf O O O O Hf Hf Hf O Hf O O Hf O O O Hf O Hf O O O Hf Hf O O Hf O Hf O O O Hf O Hf O O O Sn O Ge O O O O O O Sn O O Ge O Sn O O Sn Sn O Sn O", "tags": "001010101101101100101000000111100101010101101000101000101111001110101011212122221212212111121121211212122211222212112122112122122122112111121211111111111111111111111111", "positions_angstrom": [[5.346, 7.885, 5.361], [6.791, 5.822, 5.762], [6.317, 10.24, 9.922], [0.037, 2.566, 6.577], [1.445, 9.316, 18.47], [3.437, 4.273, 7.996], [7.934, 3.108, 12.803], [1.665, 0.792, 5.609], [1.388, 9.197, 15.829], [7.522, 1.934, 10.376], [1.586, 2.216, 6.371], [4.714, 5.813, 10.966], [0.348, 8.838, 10.885], [2.336, 8.826, 7.108], [7.637, 0.557, 9.458], [1.655, 3.222, 9.788], [7.77, 0.373, 6.21], [4.191, 5.452, 5.738], [7.07, 4.998, 9.575], [1.474, 7.513, 7.584], [4.193, 0.405, 11.365], [8.383, 5.905, 6.031], [7.542, 0.557, 7.806], [5.347, 9.317, 7.558], [9.937, 8.491, 5.821], [5.214, 8.133, 8.672], [2.143, 9.734, 5.747], [7.157, 6.27, 11.83], [0.667, 9.022, 14.388], [4.183, 8.788, 9.74], [10.095, 10.25, 11.219], [5.153, 6.782, 7.757], [8.458, 3.424, 7.897], [2.765, 2.452, 11.975], [2.932, 2.97, 8.811], [5.017, 10.06, 14.288], [5.375, 6.476, 6.16], [5.631, 8.901, 12.078], [8.534, 5.994, 7.657], [2.679, 7.984, 11.664], [9.028, 3.075, 6.399], [9.427, 10.25, 12.668], [9.661, 4.878, 9.905], [8.937, 9.77, 5.911], [6.366, 7.551, 9.69], [9.098, 7.178, 5.285], [3.725, 9.862, 5.306], [1.899, 6.135, 6.804], [9.017, 10.381, 9.979], [8.52, 4.809, 8.767], [6.222, 9.881, 13.289], [2.922, 4.879, 6.565], [5.168, 9.394, 5.929], [10.449, 7.977, 7.276], [5.055, 9.698, 10.761], [0.84, 8.941, 5.042], [5.466, 2.718, 11.908], [4.332, 2.485, 18.208], [1.033, 6.13, 11.192], [1.32, 2.484, 11.202], [6.382, 10.398, 5.496], [2.355, 1.893, 7.758], [1.415, 7.655, 10.714], [4.145, 2.4, 9.688], [7.009, 2.158, 11.923], [8.192, 1.866, 5.702], [4.164, 2.018, 11.268], [2.261, 3.598, 5.774], [1.743, 7.385, 9.152], [8.988, 4.465, 5.547], [10.357, 5.038, 11.369], [6.278, 6.11, 10.48], [3.966, 2.39, 23.532], [4.248, 9.536, 18.177], [2.676, 4.143, 23.902], [7.096, 2.082, 16.088], [1.3, 4.141, 22.433], [0.178, 9.392, 22.136], [7.958, 5.885, 21.942], [7.952, 9.386, 21.941], [6.764, 9.425, 18.43], [3.962, 9.39, 23.533], [4.053, 4.136, 20.221], [5.431, 5.89, 22.135], [5.116, 7.64, 23.954], [7.091, 2.058, 18.078], [2.704, 9.39, 21.95], [3.032, 2.462, 19.867], [2.531, 4.648, 16.196], [3.185, 5.834, 19.895], [1.69, 5.773, 18.51], [7.922, 7.638, 23.894], [9.362, 7.754, 19.602], [10.347, 5.472, 15.381], [1.299, 7.642, 22.434], [4.488, 5.808, 18.118], [2.671, 0.64, 23.904], [0.471, 0.772, 18.394], [7.695, 5.846, 14.779], [3.968, 5.89, 23.53], [9.377, 0.277, 19.502], [6.551, 4.141, 22.428], [5.659, 3.492, 15.803], [10.363, 7.642, 23.958], [5.118, 4.14, 23.955], [2.674, 7.643, 23.906], [4.128, 7.665, 19.856], [1.528, 4.033, 20.348], [9.211, 9.39, 23.525], [2.708, 5.894, 21.949], [0.18, 2.392, 22.136], [5.427, 9.392, 22.138], [2.082, 6.025, 13.771], [9.212, 2.391, 23.526], [8.086, 9.336, 19.878], [5.526, 0.691, 18.625], [5.114, 0.641, 23.957], [0.603, 7.476, 18.598], [7.921, 0.642, 23.89], [10.361, 0.641, 23.954], [5.542, 7.696, 18.303], [6.878, 0.744, 20.301], [7.924, 4.143, 23.903], [1.609, 7.61, 20.327], [6.544, 0.642, 22.425], [7.954, 2.399, 21.942], [2.96, 9.434, 19.829], [0.183, 5.893, 22.141], [10.365, 4.139, 23.956], [1.417, 7.542, 16.432], [1.297, 0.641, 22.432], [9.212, 5.889, 23.528], [5.361, 8.113, 16.323], [9.41, 4.241, 20.063], [6.546, 7.642, 22.424], [6.822, 7.509, 20.256], [8.094, 5.851, 19.75], [4.827, 6.612, 13.947], [4.112, 0.682, 20.099], [2.706, 2.388, 21.95], [0.392, 4.077, 18.707], [5.428, 2.392, 22.137], [8.168, 2.492, 19.769], [6.961, 4.154, 20.158], [9.688, 2.452, 18.325], [9.065, 8.303, 16.178], [8.933, 4.321, 14.03], [0.405, 10.357, 16.512], [4.641, 9.674, 15.992], [6.839, 0.706, 12.664], [1.569, 0.676, 20.219], [9.71, 5.78, 18.05], [7.379, 8.82, 13.878], [2.897, 9.724, 15.803], [8.113, 0.597, 15.267], [3.544, 6.463, 12.496], [1.681, 2.468, 18.277], [0.644, 1.028, 11.078], [1.592, 5.937, 15.435], [9.497, 5.543, 12.629], [4.313, 4.135, 17.041], [0.359, 3.572, 11.93], [8.563, 3.41, 15.687], [8.67, 6.428, 16.446], [6.667, 6.987, 13.536], [7.217, 6.392, 17.89], [9.293, 9.686, 14.628], [5.497, 0.636, 16.548]]}, "structure_after_r2SCAN": {"cell_angstrom": [10.5, 10.5, 29.0], "elements": "O O O O O O O O Si O Si O O O Si O Si O O Si O Si O O Si Si Si O O O Si O O O Si O Si O O O Si O O O O O O O O Si Si Si Si O Si O O O O Si O O Si O Si O Si O O O Si Si Hf O O Hf Hf O O O O Hf O O O O O Hf O Hf O O O O Hf O O Hf O Hf O Hf O O O O O O Hf O O O O Hf Hf Hf O Hf O O Hf O O O Hf O Hf O O O Hf Hf O O Hf O Hf O O O Hf O Hf O O O Sn O Ge O O O O O O Sn O O Ge O Sn O O Sn Sn O Sn O", "tags": "001010101101101100101000000111100101010101101000101000101111001110101011212122221212212111121121211212122211222212112122112122122122112111121211111111111111111111111111", "positions_angstrom": [[5.346, 7.885, 5.361], [6.791, 5.822, 5.762], [6.234, 10.331, 9.873], [0.037, 2.566, 6.577], [2.073, 8.999, 18.23], [3.437, 4.273, 7.996], [7.901, 3.054, 12.751], [1.665, 0.792, 5.609], [1.795, 8.875, 15.568], [7.516, 1.964, 10.306], [1.586, 2.216, 6.371], [4.742, 5.725, 10.812], [0.498, 8.906, 10.704], [2.336, 8.826, 7.108], [7.609, 0.562, 9.439], [1.674, 3.287, 9.79], [7.77, 0.373, 6.21], [4.191, 5.452, 5.738], [7.203, 5.06, 9.729], [1.474, 7.513, 7.584], [4.096, 0.362, 11.368], [8.383, 5.905, 6.031], [7.542, 0.557, 7.806], [5.347, 9.317, 7.558], [9.937, 8.491, 5.821], [5.214, 8.133, 8.672], [2.143, 9.734, 5.747], [6.908, 6.353, 12.082], [1.004, 8.751, 14.164], [4.157, 8.79, 9.702], [10.171, 10.248, 11.093], [5.153, 6.782, 7.757], [8.458, 3.424, 7.897], [2.722, 2.44, 11.984], [2.932, 2.97, 8.811], [5.315, 9.851, 14.172], [5.375, 6.476, 6.16], [5.693, 8.888, 11.927], [8.534, 5.994, 7.657], [2.757, 7.931, 11.664], [9.028, 3.075, 6.399], [9.658, 10.173, 12.594], [9.788, 4.844, 9.761], [8.937, 9.77, 5.911], [6.382, 7.565, 9.698], [9.098, 7.178, 5.285], [3.725, 9.862, 5.306], [1.899, 6.135, 6.804], [8.968, 10.35, 9.98], [8.52, 4.809, 8.767], [6.461, 9.74, 13.089], [2.922, 4.879, 6.565], [5.168, 9.394, 5.929], [10.449, 7.977, 7.276], [5.008, 9.717, 10.72], [0.84, 8.941, 5.042], [5.443, 2.598, 11.932], [4.899, 2.201, 17.923], [1.017, 6.187, 11.154], [1.305, 2.523, 11.175], [6.382, 10.398, 5.496], [2.355, 1.893, 7.758], [1.51, 7.663, 10.67], [4.118, 2.375, 9.708], [7.001, 2.108, 11.854], [8.192, 1.866, 5.702], [4.112, 1.97, 11.281], [2.261, 3.598, 5.774], [1.833, 7.335, 9.122], [8.988, 4.465, 5.547], [10.374, 5.08, 11.246], [6.338, 6.168, 10.585], [4.65, 2.074, 23.278], [4.85, 9.175, 17.8], [3.361, 3.827, 23.648], [7.567, 1.874, 15.836], [1.985, 3.826, 22.178], [0.862, 9.077, 21.881], [8.642, 5.57, 21.687], [8.637, 9.071, 21.686], [7.353, 9.108, 18.195], [4.647, 9.074, 23.278], [4.695, 3.84, 19.926], [6.116, 5.575, 21.88], [5.801, 7.324, 23.699], [7.66, 1.816, 17.837], [3.388, 9.075, 21.695], [3.661, 2.155, 19.598], [2.863, 4.346, 15.992], [3.834, 5.538, 19.641], [2.305, 5.483, 18.305], [8.606, 7.323, 23.639], [9.995, 7.465, 19.359], [10.681, 5.248, 15.062], [1.984, 7.327, 22.179], [5.026, 5.537, 17.772], [3.356, 0.325, 23.649], [1.075, 0.464, 18.153], [7.915, 5.66, 14.758], [4.652, 5.574, 23.276], [9.998, -0.015, 19.28], [7.236, 3.826, 22.173], [6.056, 3.235, 15.486], [11.047, 7.327, 23.703], [5.803, 3.825, 23.7], [3.358, 7.327, 23.651], [4.807, 7.376, 19.592], [2.175, 3.697, 20.082], [9.895, 9.074, 23.27], [3.392, 5.578, 21.694], [0.865, 2.077, 21.882], [6.111, 9.077, 21.883], [2.314, 5.559, 13.471], [9.897, 2.076, 23.271], [8.71, 9.035, 19.629], [6.177, 0.395, 18.358], [5.798, 0.326, 23.702], [1.222, 7.17, 18.369], [8.605, 0.327, 23.635], [11.045, 0.326, 23.699], [6.186, 7.361, 18.055], [7.525, 0.434, 20.04], [8.608, 3.828, 23.648], [2.288, 7.316, 20.08], [7.228, 0.326, 22.17], [8.639, 2.084, 21.687], [3.581, 9.113, 19.568], [0.868, 5.578, 21.886], [11.05, 3.824, 23.701], [1.781, 7.21, 16.163], [1.982, 0.326, 22.177], [9.897, 5.574, 23.273], [6.049, 7.828, 15.963], [10.061, 3.937, 19.803], [7.231, 7.326, 22.169], [7.465, 7.204, 20.007], [8.735, 5.522, 19.524], [4.751, 6.591, 14.002], [4.747, 0.339, 19.785], [3.39, 2.072, 21.696], [1.029, 3.771, 18.435], [6.113, 2.077, 21.882], [8.804, 2.18, 19.504], [7.606, 3.848, 19.928], [10.303, 2.151, 18.075], [9.353, 8.033, 15.91], [9.088, 4.226, 13.772], [0.883, 10.015, 16.346], [5.085, 9.386, 15.863], [7.017, 0.635, 12.564], [2.216, 0.358, 19.968], [10.325, 5.488, 17.791], [7.638, 8.706, 13.642], [3.336, 9.279, 15.602], [8.675, 0.418, 15.189], [3.721, 6.395, 12.367], [2.294, 2.149, 18.01], [0.614, 1.095, 10.945], [1.941, 5.611, 15.154], [9.382, 5.568, 12.406], [4.723, 3.839, 16.734], [0.328, 3.612, 11.912], [8.97, 3.254, 15.439], [9.204, 6.134, 16.232], [6.653, 6.957, 13.959], [7.804, 6.061, 17.704], [9.612, 9.405, 14.431], [6.061, 0.343, 16.323]]}, "run_times": ["melt and quench of 2 cells with the learned potential PET-MAD, 64 runs (168 atoms): 3,478 to 8,667 s each on 4 vCPUs (AMD EPYC).", "r²SCAN relaxation, 128 runs (168 atoms): 98 to 833 s each on 16 vCPUs (AMD EPYC, Intel Xeon).", "HSE06 single point, 4 runs (168 atoms): 520 to 907 s each on 16 vCPUs (AMD EPYC, Intel Xeon)."]}